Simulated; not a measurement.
{"series": "Ions by the loss of OH from MF(OH), in the gas", "what_changes": "the central atom, M", "about": "These values are gathered from the members' own records, and the series may have further members that aren't given here. A pair of members is compared in the methods that have both. The methods disagree on it if two put it in opposite orders, each by more than any stated margin, and it's otherwise too close to tell if one is within that margin. Signs are counted likewise. A percentage is null where the mean size is within the margin. Agreement between methods doesn't show that they're right.", "quantities": [{"quantity": "the threshold at 0 K of dissociative attachment, with the electron on what is lost, in eV", "methods_and_checks": ["A threshold is the least energy that an electron has to bring for the parts at rest, with no barrier or resonance calculated, and a negative one means that the step gives out energy. Single points in PySCF, in a triple-zeta basis with diffuse functions (quadruple zeta for CCSD(T)), on ωB97X-D3(BJ) structures, with a shared spin–orbit shift and, unless the value is vertical, zero-point energy. A member may never have been made. Each ion has the lowest form that any start reached. Other isomers weren't searched for, and may lie lower. Thresholds of attachment aren't checked against measurements."], "members": [{"member": "e⁻ + MgF(OH) → MgF + OH⁻", "ωB97M-V": 2.95, "PBE0-D3(BJ)": 2.8, "r²SCAN-D4": 2.82, "B2GP-PLYP-D3(BJ)": 2.85, "CCSD(T)": 2.93}, {"member": "e⁻ + TiF(OH) → TiF + OH⁻", "ωB97M-V": 3.49, "PBE0-D3(BJ)": 3.5, "r²SCAN-D4": 3.56, "B2GP-PLYP-D3(BJ)": 3.57, "CCSD(T)": 3.67}, {"member": "e⁻ + ZrF(OH) → ZrF + OH⁻", "note": "The methods disagree on the spin of ZrF: the quartet is lower in PBE0-D3(BJ) and r²SCAN-D4, by up to 0.18 eV. The relaxed ZrF is taken as the doublet in every method. The singlet of ZrF(OH) lies too close to its triplet to be sure of its spin. Its own record has more doubts.", "ωB97M-V": 3.69, "PBE0-D3(BJ)": 4.03, "r²SCAN-D4": 3.94, "B2GP-PLYP-D3(BJ)": 3.8, "CCSD(T)": 3.61}, {"member": "e⁻ + TaF(OH) → TaF + OH⁻", "note": "The methods disagree on the spin of TaF(OH): the doublet is lower in ωB97M-V, by up to 0.16 eV. The relaxed TaF(OH) is taken as the quartet in every method. In the reference determinant of CCSD(T), TaF is a mixture of spins (⟨S²⟩ is 2.16, against 2.00 for a pure triplet), which makes CCSD(T) and B2GP-PLYP-D3(BJ) less sure.", "ωB97M-V": 3.59, "PBE0-D3(BJ)": 4.02, "r²SCAN-D4": 4.2, "B2GP-PLYP-D3(BJ)": 3.83, "CCSD(T)": 3.61}, {"member": "e⁻ + MoF(OH) → MoF + OH⁻", "ωB97M-V": 2.46, "PBE0-D3(BJ)": 2.49, "r²SCAN-D4": 2.5, "B2GP-PLYP-D3(BJ)": 2.5, "CCSD(T)": 2.45}, {"member": "e⁻ + WF(OH) → WF + OH⁻", "note": "The methods disagree on the spin of WF(OH): the singlet is lower in r²SCAN-D4, by up to 0.12 eV. The relaxed WF(OH) is taken as the triplet in every method.", "ωB97M-V": 3.89, "PBE0-D3(BJ)": 3.48, "r²SCAN-D4": 3.34, "B2GP-PLYP-D3(BJ)": 3.85, "CCSD(T)": 3.64}, {"member": "e⁻ + RuF(OH) → RuF + OH⁻", "ωB97M-V": 2.23, "PBE0-D3(BJ)": 2.49, "r²SCAN-D4": 2.66, "B2GP-PLYP-D3(BJ)": 2.38, "CCSD(T)": 2.48}, {"member": "e⁻ + CoF(OH) → CoF + OH⁻", "note": "The methods disagree on the spin of CoF: the quintet is lower in B2GP-PLYP-D3(BJ), by up to 0.10 eV. The relaxed CoF is taken as the triplet in every method. In B2GP-PLYP-D3(BJ), CoF(OH) slid away from the electronic state that it started in. Its own record has more doubts.", "ωB97M-V": 2.51, "PBE0-D3(BJ)": 2.62, "r²SCAN-D4": 2.7, "B2GP-PLYP-D3(BJ)": 2.67, "CCSD(T)": 2.66}, {"member": "e⁻ + RhF(OH) → RhF + OH⁻", "note": "In r²SCAN-D4, RhF slid away from the electronic state that it started in.", "ωB97M-V": 1.59, "PBE0-D3(BJ)": 1.85, "r²SCAN-D4": 1.95, "B2GP-PLYP-D3(BJ)": 1.66, "CCSD(T)": 1.72}, {"member": "e⁻ + NiF(OH) → NiF + OH⁻", "note": "In r²SCAN-D4, NiF slid away from the electronic state that it started in.", "ωB97M-V": 2.34, "PBE0-D3(BJ)": 2.57, "r²SCAN-D4": 2.74, "B2GP-PLYP-D3(BJ)": 1.95, "CCSD(T)": 2.45}, {"member": "e⁻ + CuF(OH) → CuF + OH⁻", "note": "The double hybrid lies 0.63 eV outside the other functionals' range for this value. Either side may be wrong, as where one determinant describes a species badly.", "ωB97M-V": 1.09, "PBE0-D3(BJ)": 1.35, "r²SCAN-D4": 1.7, "B2GP-PLYP-D3(BJ)": 0.46, "CCSD(T)": 1.02}, {"member": "e⁻ + ZnF(OH) → ZnF + OH⁻", "ωB97M-V": 2.41, "PBE0-D3(BJ)": 2.39, "r²SCAN-D4": 2.4, "B2GP-PLYP-D3(BJ)": 2.36, "CCSD(T)": 2.49}, {"member": "e⁻ + BF(OH) → BF + OH⁻", "ωB97M-V": 2.2, "PBE0-D3(BJ)": 2.66, "r²SCAN-D4": 2.73, "B2GP-PLYP-D3(BJ)": 2.36, "CCSD(T)": 2.13}, {"member": "e⁻ + AlF(OH) → AlF + OH⁻", "ωB97M-V": 1.38, "PBE0-D3(BJ)": 1.72, "r²SCAN-D4": 1.9, "B2GP-PLYP-D3(BJ)": 1.59, "CCSD(T)": 1.51}, {"member": "e⁻ + GaF(OH) → GaF + OH⁻", "ωB97M-V": 0.1, "PBE0-D3(BJ)": 0.31, "r²SCAN-D4": 0.42, "B2GP-PLYP-D3(BJ)": 0.19, "CCSD(T)": 0.13}, {"member": "e⁻ + InF(OH) → InF + OH⁻", "ωB97M-V": -0.22, "PBE0-D3(BJ)": -0.09, "r²SCAN-D4": 0.02, "B2GP-PLYP-D3(BJ)": -0.31, "CCSD(T)": -0.31}, {"member": "e⁻ + SiF(OH) → SiF + OH⁻", "ωB97M-V": 3.85, "PBE0-D3(BJ)": 3.74, "r²SCAN-D4": 3.75, "B2GP-PLYP-D3(BJ)": 3.72, "CCSD(T)": 3.73}, {"member": "e⁻ + GeF(OH) → GeF + OH⁻", "ωB97M-V": 2.9, "PBE0-D3(BJ)": 2.92, "r²SCAN-D4": 2.94, "B2GP-PLYP-D3(BJ)": 2.88, "CCSD(T)": 2.88}, {"member": "e⁻ + SnF(OH) → SnF + OH⁻", "ωB97M-V": 2.4, "PBE0-D3(BJ)": 2.42, "r²SCAN-D4": 2.46, "B2GP-PLYP-D3(BJ)": 2.39, "CCSD(T)": 2.39}], "agreement": {"margin": 0.05, "all methods": {"on_each_member's_sign": {"agree": 18, "disagree": 0, "too_close_to_tell": 1}, "on_each_pair's_order": {"agree": 141, "disagree": 22, "too_close_to_tell": 8}}, "PBE0-D3(BJ) against ωB97M-V": {"on_each_member's_sign": {"agree": 19, "disagree": 0}, "on_each_pair's_order": {"agree": 147, "disagree": 13, "too_close_to_tell": 11}, "mean_difference": 0.127, "mean_absolute_difference_as_percent_of_the_mean_size": 8.4, "mean_absolute_difference_in_changes_between_members_as_percent_of_their_mean_size": 18.7}, "r²SCAN-D4 against ωB97M-V": {"on_each_member's_sign": {"agree": 18, "disagree": 0, "too_close_to_tell": 1}, "on_each_pair's_order": {"agree": 144, "disagree": 15, "too_close_to_tell": 12}, "mean_difference": 0.204, "mean_absolute_difference_as_percent_of_the_mean_size": 12.1, "mean_absolute_difference_in_changes_between_members_as_percent_of_their_mean_size": 25.4}, "B2GP-PLYP-D3(BJ) against ωB97M-V": {"on_each_member's_sign": {"agree": 19, "disagree": 0}, "on_each_pair's_order": {"agree": 154, "disagree": 4, "too_close_to_tell": 13}, "mean_difference": -0.00789, "mean_absolute_difference_as_percent_of_the_mean_size": 6.1, "mean_absolute_difference_in_changes_between_members_as_percent_of_their_mean_size": 16.5}, "CCSD(T) against ωB97M-V": {"on_each_member's_sign": {"agree": 19, "disagree": 0}, "on_each_pair's_order": {"agree": 152, "disagree": 4, "too_close_to_tell": 15}, "mean_difference": 0.0179, "mean_absolute_difference_as_percent_of_the_mean_size": 4.0, "mean_absolute_difference_in_changes_between_members_as_percent_of_their_mean_size": 10.6}}}, {"quantity": "the threshold at 0 K of dissociative ionisation, in eV", "methods_and_checks": ["A threshold is the least energy that an electron has to bring for the parts at rest, with no barrier or resonance calculated, and a negative one means that the step gives out energy. Single points in PySCF, in a triple-zeta basis with diffuse functions (quadruple zeta for CCSD(T)), on ωB97X-D3(BJ) structures, with a shared spin–orbit shift and, unless the value is vertical, zero-point energy. A member may never have been made. Each ion has the lowest form that any start reached. Other isomers weren't searched for, and may lie lower. The check that follows covers only the members that are marked as within it. On 16 measured thresholds of dissociative ionisation (of halomethanes, three hydrides and three carbonyls), ωB97M-V is off by a mean of 0.25 eV (2.1%), which passes the limit of 3% that was set beforehand, as do its trends."], "members": [{"member": "e⁻ + MgF(OH) → MgF⁺ + OH + 2 e⁻", "ωB97M-V": 12.42, "PBE0-D3(BJ)": 12.35, "r²SCAN-D4": 12.33, "B2GP-PLYP-D3(BJ)": 12.49, "CCSD(T)": 12.5}, {"member": "e⁻ + TiF(OH) → TiF⁺ + OH + 2 e⁻", "note": "ωB97M-V is 0.36 eV from CCSD(T) for this value, so the main value is unsure.", "ωB97M-V": 12.02, "PBE0-D3(BJ)": 12.08, "r²SCAN-D4": 12.31, "B2GP-PLYP-D3(BJ)": 12.2, "CCSD(T)": 12.37}, {"member": "e⁻ + ZrF(OH) → ZrF⁺ + OH + 2 e⁻", "note": "The singlet of ZrF(OH) lies too close to its triplet to be sure of its spin.", "ωB97M-V": 12.16, "PBE0-D3(BJ)": 12.16, "r²SCAN-D4": 12.2, "B2GP-PLYP-D3(BJ)": 12.24, "CCSD(T)": 12.29}, {"member": "e⁻ + TaF(OH) → TaF⁺ + OH + 2 e⁻", "note": "The methods disagree on the spin of TaF(OH): the doublet is lower in ωB97M-V, by up to 0.16 eV. The relaxed TaF(OH) is taken as the quartet in every method.", "ωB97M-V": 13.04, "PBE0-D3(BJ)": 13.04, "r²SCAN-D4": 13.14, "B2GP-PLYP-D3(BJ)": 13.14, "CCSD(T)": 13.11}, {"member": "e⁻ + MoF(OH) → MoF⁺ + OH + 2 e⁻", "ωB97M-V": 12.03, "PBE0-D3(BJ)": 12.12, "r²SCAN-D4": 12.37, "B2GP-PLYP-D3(BJ)": 12.14, "CCSD(T)": 12.24}, {"member": "e⁻ + WF(OH) → WF⁺ + OH + 2 e⁻", "note": "The methods disagree on the spin of WF(OH): the singlet is lower in r²SCAN-D4, by up to 0.12 eV. The relaxed WF(OH) is taken as the triplet in every method.", "ωB97M-V": 13.57, "PBE0-D3(BJ)": 13.14, "r²SCAN-D4": 13.05, "B2GP-PLYP-D3(BJ)": 13.52, "CCSD(T)": 13.42}, {"member": "e⁻ + RuF(OH) → RuF⁺ + OH + 2 e⁻", "ωB97M-V": 12.25, "PBE0-D3(BJ)": 12.28, "r²SCAN-D4": 12.43, "B2GP-PLYP-D3(BJ)": 12.32, "CCSD(T)": 12.4}, {"member": "e⁻ + CoF(OH) → CoF⁺ + OH + 2 e⁻", "note": "In B2GP-PLYP-D3(BJ), CoF(OH) slid away from the electronic state that it started in.", "ωB97M-V": 12.92, "PBE0-D3(BJ)": 12.82, "r²SCAN-D4": 13.1, "B2GP-PLYP-D3(BJ)": 12.88, "CCSD(T)": 13.0}, {"member": "e⁻ + RhF(OH) → RhF⁺ + OH + 2 e⁻", "ωB97M-V": 12.46, "PBE0-D3(BJ)": 12.49, "r²SCAN-D4": 12.57, "B2GP-PLYP-D3(BJ)": 12.56, "CCSD(T)": 12.61}, {"member": "e⁻ + NiF(OH) → NiF⁺ + OH + 2 e⁻", "ωB97M-V": 13.27, "PBE0-D3(BJ)": 13.25, "r²SCAN-D4": 13.51, "B2GP-PLYP-D3(BJ)": 13.29, "CCSD(T)": 13.45}, {"member": "e⁻ + CuF(OH) → CuF⁺ + OH + 2 e⁻", "ωB97M-V": 13.15, "PBE0-D3(BJ)": 13.19, "r²SCAN-D4": 13.59, "B2GP-PLYP-D3(BJ)": 13.16, "CCSD(T)": 13.34}, {"member": "e⁻ + ZnF(OH) → ZnF⁺ + OH + 2 e⁻", "ωB97M-V": 13.5, "PBE0-D3(BJ)": 13.47, "r²SCAN-D4": 13.67, "B2GP-PLYP-D3(BJ)": 13.53, "CCSD(T)": 13.6}, {"member": "e⁻ + BF(OH) → BF⁺ + OH + 2 e⁻", "ωB97M-V": 14.99, "PBE0-D3(BJ)": 15.09, "r²SCAN-D4": 15.04, "B2GP-PLYP-D3(BJ)": 14.98, "CCSD(T)": 15.02}, {"member": "e⁻ + AlF(OH) → AlF⁺ + OH + 2 e⁻", "ωB97M-V": 12.84, "PBE0-D3(BJ)": 12.88, "r²SCAN-D4": 12.92, "B2GP-PLYP-D3(BJ)": 12.89, "CCSD(T)": 12.96}, {"member": "e⁻ + GaF(OH) → GaF⁺ + OH + 2 e⁻", "ωB97M-V": 12.43, "PBE0-D3(BJ)": 12.38, "r²SCAN-D4": 12.51, "B2GP-PLYP-D3(BJ)": 12.44, "CCSD(T)": 12.52}, {"member": "e⁻ + InF(OH) → InF⁺ + OH + 2 e⁻", "ωB97M-V": 11.49, "PBE0-D3(BJ)": 11.4, "r²SCAN-D4": 11.51, "B2GP-PLYP-D3(BJ)": 11.49, "CCSD(T)": 11.54}, {"member": "e⁻ + SiF(OH) → SiF⁺ + OH + 2 e⁻", "ωB97M-V": 12.72, "PBE0-D3(BJ)": 12.84, "r²SCAN-D4": 12.92, "B2GP-PLYP-D3(BJ)": 12.79, "CCSD(T)": 12.87}, {"member": "e⁻ + GeF(OH) → GeF⁺ + OH + 2 e⁻", "ωB97M-V": 12.03, "PBE0-D3(BJ)": 12.06, "r²SCAN-D4": 12.19, "B2GP-PLYP-D3(BJ)": 12.09, "CCSD(T)": 12.15}, {"member": "e⁻ + SnF(OH) → SnF⁺ + OH + 2 e⁻", "ωB97M-V": 11.33, "PBE0-D3(BJ)": 11.29, "r²SCAN-D4": 11.41, "B2GP-PLYP-D3(BJ)": 11.34, "CCSD(T)": 11.4}], "agreement": {"margin": 0.05, "all methods": {"on_each_member's_sign": {"agree": 19, "disagree": 0}, "on_each_pair's_order": {"agree": 147, "disagree": 10, "too_close_to_tell": 14}}, "PBE0-D3(BJ) against ωB97M-V": {"on_each_member's_sign": {"agree": 19, "disagree": 0}, "on_each_pair's_order": {"agree": 158, "disagree": 3, "too_close_to_tell": 10}, "mean_difference": -0.0153, "mean_absolute_difference_as_percent_of_the_mean_size": 0.6, "mean_absolute_difference_in_changes_between_members_as_percent_of_their_mean_size": 12.1}, "r²SCAN-D4 against ωB97M-V": {"on_each_member's_sign": {"agree": 19, "disagree": 0}, "on_each_pair's_order": {"agree": 151, "disagree": 8, "too_close_to_tell": 12}, "mean_difference": 0.113, "mean_absolute_difference_as_percent_of_the_mean_size": 1.4, "mean_absolute_difference_in_changes_between_members_as_percent_of_their_mean_size": 21.2}, "B2GP-PLYP-D3(BJ) against ωB97M-V": {"on_each_member's_sign": {"agree": 19, "disagree": 0}, "on_each_pair's_order": {"agree": 161, "disagree": 0, "too_close_to_tell": 10}, "mean_difference": 0.0458, "mean_absolute_difference_as_percent_of_the_mean_size": 0.4, "mean_absolute_difference_in_changes_between_members_as_percent_of_their_mean_size": 7.0}, "CCSD(T) against ωB97M-V": {"on_each_member's_sign": {"agree": 19, "disagree": 0}, "on_each_pair's_order": {"agree": 159, "disagree": 2, "too_close_to_tell": 10}, "mean_difference": 0.114, "mean_absolute_difference_as_percent_of_the_mean_size": 1.0, "mean_absolute_difference_in_changes_between_members_as_percent_of_their_mean_size": 10.8}}}, {"quantity": "the threshold at 0 K of dissociative attachment, with the electron on what remains, in eV", "methods_and_checks": ["A threshold is the least energy that an electron has to bring for the parts at rest, with no barrier or resonance calculated, and a negative one means that the step gives out energy. Single points in PySCF, in a triple-zeta basis with diffuse functions (quadruple zeta for CCSD(T)), on ωB97X-D3(BJ) structures, with a shared spin–orbit shift and, unless the value is vertical, zero-point energy. A member may never have been made. Each ion has the lowest form that any start reached. Other isomers weren't searched for, and may lie lower. Thresholds of attachment aren't checked against measurements."], "members": [{"member": "e⁻ + MgF(OH) → MgF⁻ + OH", "ωB97M-V": 3.24, "PBE0-D3(BJ)": 3.06, "r²SCAN-D4": 3.22, "B2GP-PLYP-D3(BJ)": 3.32, "CCSD(T)": 3.33}, {"member": "e⁻ + TiF(OH) → TiF⁻ + OH", "ωB97M-V": 4.23, "PBE0-D3(BJ)": 4.27, "r²SCAN-D4": 4.45, "B2GP-PLYP-D3(BJ)": 4.39, "CCSD(T)": 4.36}, {"member": "e⁻ + ZrF(OH) → ZrF⁻ + OH", "note": "The singlet of ZrF(OH) lies too close to its triplet to be sure of its spin. In the reference determinant of B2GP-PLYP-D3(BJ), ZrF⁻ is a mixture of spins (⟨S²⟩ is 2.21, against 2.00 for a pure triplet), which makes B2GP-PLYP-D3(BJ) less sure.", "ωB97M-V": 4.61, "PBE0-D3(BJ)": 4.62, "r²SCAN-D4": 4.7, "B2GP-PLYP-D3(BJ)": 4.83, "CCSD(T)": 4.61}, {"member": "e⁻ + TaF(OH) → TaF⁻ + OH", "note": "The methods disagree on the spin of TaF(OH): the doublet is lower in ωB97M-V, by up to 0.16 eV. The relaxed TaF(OH) is taken as the quartet in every method.", "ωB97M-V": 4.75, "PBE0-D3(BJ)": 4.9, "r²SCAN-D4": 5.02, "B2GP-PLYP-D3(BJ)": 5.02, "CCSD(T)": 4.82}, {"member": "e⁻ + MoF(OH) → MoF⁻ + OH", "note": "The methods disagree on the spin of MoF⁻: the septet is lower in r²SCAN-D4, by up to 0.07 eV. The relaxed MoF⁻ is taken as the quintet in every method.", "ωB97M-V": 3.29, "PBE0-D3(BJ)": 3.42, "r²SCAN-D4": 3.5, "B2GP-PLYP-D3(BJ)": 3.45, "CCSD(T)": 3.29}, {"member": "e⁻ + WF(OH) → WF⁻ + OH", "note": "The methods disagree on the spin of WF(OH): the singlet is lower in r²SCAN-D4, by up to 0.12 eV. The relaxed WF(OH) is taken as the triplet in every method.", "ωB97M-V": 4.24, "PBE0-D3(BJ)": 4.01, "r²SCAN-D4": 3.98, "B2GP-PLYP-D3(BJ)": 4.35, "CCSD(T)": 4.08}, {"member": "e⁻ + RuF(OH) → RuF⁻ + OH", "ωB97M-V": 2.8, "PBE0-D3(BJ)": 2.82, "r²SCAN-D4": 2.82, "B2GP-PLYP-D3(BJ)": 2.79, "CCSD(T)": 2.7}, {"member": "e⁻ + CoF(OH) → CoF⁻ + OH", "note": "In B2GP-PLYP-D3(BJ), CoF(OH) slid away from the electronic state that it started in.", "ωB97M-V": 2.8, "PBE0-D3(BJ)": 2.71, "r²SCAN-D4": 2.78, "B2GP-PLYP-D3(BJ)": 2.83, "CCSD(T)": 2.84}, {"member": "e⁻ + RhF(OH) → RhF⁻ + OH", "note": "The methods disagree on the spin of RhF⁻: the doublet is lower in ωB97M-V, by up to 0.05 eV. The relaxed RhF⁻ is taken as the quartet in every method. In r²SCAN-D4, RhF⁻ slid away from the electronic state that it started in.", "ωB97M-V": 2.21, "PBE0-D3(BJ)": 2.14, "r²SCAN-D4": 2.14, "B2GP-PLYP-D3(BJ)": 2.13, "CCSD(T)": 2.15}, {"member": "e⁻ + NiF(OH) → NiF⁻ + OH", "note": "The methods disagree on the spin of NiF⁻: the singlet is lower in B2GP-PLYP-D3(BJ), by up to 0.20 eV. The relaxed NiF⁻ is taken as the triplet in every method. In ωB97M-V and CCSD(T), NiF⁻ slid away from the electronic state that it started in.", "ωB97M-V": 2.61, "PBE0-D3(BJ)": 2.63, "r²SCAN-D4": 2.72, "B2GP-PLYP-D3(BJ)": 2.72, "CCSD(T)": 2.82}, {"member": "e⁻ + CuF(OH) → CuF⁻ + OH", "note": "The double hybrid lies 0.64 eV outside the other functionals' range for this value. Either side may be wrong, as where one determinant describes a species badly.", "ωB97M-V": 1.6, "PBE0-D3(BJ)": 1.6, "r²SCAN-D4": 1.8, "B2GP-PLYP-D3(BJ)": 0.95, "CCSD(T)": 1.58}, {"member": "e⁻ + ZnF(OH) → ZnF⁻ + OH", "ωB97M-V": 2.14, "PBE0-D3(BJ)": 2.09, "r²SCAN-D4": 2.14, "B2GP-PLYP-D3(BJ)": 2.2, "CCSD(T)": 2.32}, {"member": "e⁻ + InF(OH) → InF⁻ + OH", "ωB97M-V": 1.3, "PBE0-D3(BJ)": 1.2, "r²SCAN-D4": 1.29, "B2GP-PLYP-D3(BJ)": 1.26, "CCSD(T)": 1.26}, {"member": "e⁻ + SiF(OH) → SiF⁻ + OH", "ωB97M-V": 4.82, "PBE0-D3(BJ)": 4.37, "r²SCAN-D4": 4.33, "B2GP-PLYP-D3(BJ)": 4.68, "CCSD(T)": 4.68}, {"member": "e⁻ + GeF(OH) → GeF⁻ + OH", "ωB97M-V": 3.7, "PBE0-D3(BJ)": 3.45, "r²SCAN-D4": 3.43, "B2GP-PLYP-D3(BJ)": 3.7, "CCSD(T)": 3.69}, {"member": "e⁻ + SnF(OH) → SnF⁻ + OH", "ωB97M-V": 3.05, "PBE0-D3(BJ)": 2.85, "r²SCAN-D4": 2.85, "B2GP-PLYP-D3(BJ)": 3.07, "CCSD(T)": 3.05}], "agreement": {"margin": 0.05, "all methods": {"on_each_member's_sign": {"agree": 16, "disagree": 0}, "on_each_pair's_order": {"agree": 108, "disagree": 8, "too_close_to_tell": 4}}, "PBE0-D3(BJ) against ωB97M-V": {"on_each_member's_sign": {"agree": 16, "disagree": 0}, "on_each_pair's_order": {"agree": 112, "disagree": 2, "too_close_to_tell": 6}, "mean_difference": -0.0781, "mean_absolute_difference_as_percent_of_the_mean_size": 3.9, "mean_absolute_difference_in_changes_between_members_as_percent_of_their_mean_size": 13.5}, "r²SCAN-D4 against ωB97M-V": {"on_each_member's_sign": {"agree": 16, "disagree": 0}, "on_each_pair's_order": {"agree": 111, "disagree": 4, "too_close_to_tell": 5}, "mean_difference": -0.0138, "mean_absolute_difference_as_percent_of_the_mean_size": 4.8, "mean_absolute_difference_in_changes_between_members_as_percent_of_their_mean_size": 18.2}, "B2GP-PLYP-D3(BJ) against ωB97M-V": {"on_each_member's_sign": {"agree": 16, "disagree": 0}, "on_each_pair's_order": {"agree": 113, "disagree": 4, "too_close_to_tell": 3}, "mean_difference": 0.0187, "mean_absolute_difference_as_percent_of_the_mean_size": 4.2, "mean_absolute_difference_in_changes_between_members_as_percent_of_their_mean_size": 15.6}, "CCSD(T) against ωB97M-V": {"on_each_member's_sign": {"agree": 16, "disagree": 0}, "on_each_pair's_order": {"agree": 113, "disagree": 3, "too_close_to_tell": 4}, "mean_difference": 0.0119, "mean_absolute_difference_as_percent_of_the_mean_size": 2.4, "mean_absolute_difference_in_changes_between_members_as_percent_of_their_mean_size": 9.4}}}]}